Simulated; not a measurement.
{"material": "amorphous Sn₀.₈Si₀.₂O₂ on GaN", "family": "amorphous insulators on GaN and silicon carbide", "design": {"channel": "GaN", "host": "Sn", "guest": "Si", "share": 0.2, "nitrogen": 0}, "what": "one cell of amorphous Sn₀.₈Si₀.₂O₂", "formula": "Sn28O70Si7", "method": "Quenched from the melt with the learned potential PET-MAD, which also gave the vibrations, and relaxed with its cell in r²SCAN (our DFT code). The gap with vibrations is from one snapshot, so its difference from the gap at rest is noisy. A gap is at Γ. It passes over one filled level for every 20 anions, and up to as many empty ones that are spread over fewer than ten atoms. The optical permittivity is from r²SCAN in VASP.", "check_against_measurements": {"summary": "Barriers for holes were compared with 18 photoemission values from three groups, mostly of simple oxides on GaN. A change of insulator within one group's values was 0.63 eV off, against 1.03 eV for predicting no change, but among the metal oxides alone it was hardly better than predicting no change. Barriers for electrons failed the same check (1.6 eV off, no better than no change), and oxynitrides, the interface's own dipole and the other properties are unchecked.", "properties": {"barrier for holes": {"bar": "missed, with an error in a change of 0.63 eV, where 0.5 was allowed and predicting no change gives 1.03", "least_change_taken_as_resolved": "0.65 eV"}}, "failed": {"barrier for electrons": "an error in a change of 1.63 eV, against a bar of 0.50 and 1.60 for predicting no change"}}, "known_limit": "Against 12 measured cases on GaN and SiC, ten of this method's conduction edges were within about 0.8 eV, as often high as low. MgO's was about 3 eV too low, and that of an oxide of Al and Ti 1.5 eV too high. So a change in the barrier for electrons between insulators was no better than predicting none.", "caveats": ["By our own rule, a cell is partly crystallised if its cations' strongest Bragg peak is over half a perfect crystal's. Glassy ones have 0.15 to 0.4 of it, and some lie between.", "The hybrid's gaps of these glasses can miss those of real films by about 2 eV either way. Silica's is 9.9 eV against a measured 8.9 (Afanas'ev and Stesmans, 2000), and MgO's barriers on GaN are 2.3 eV for holes and 0.1 for electrons, against a measured 1.2 and 2.8 (Supardan and colleagues, 2019)."], "quench_ps": 13.8, "partly_crystallised": false, "density_g_cm3": 4.784, "optical_permittivity_zz": 3.258, "gap_ev": {"r2scan": 1.981, "hse06": 3.029, "dielectric_dependent_pbe0": 4.31, "dielectric_dependent_pbe0_with_vibrations": 4.329}, "cations": {"Si": {"anions_around": 4.0, "median_bond_angstrom": 1.613}, "Sn": {"anions_around": 5.464, "median_bond_angstrom": 2.06}}, "largest_force_left_ev_angstrom": 0.022, "structure_from_learned_potential": {"lattice_angstrom": [[11.772, 0.0, 0.0], [0.0, 11.772, 0.0], [0.0, 0.0, 11.772]], "sites_fractional": [["O", 0.8974, 0.9396, 0.5437], ["Si", 0.5233, 0.4673, 0.4505], ["Sn", 0.7494, 0.9886, 0.1641], ["O", 0.4897, 0.2348, 0.1606], ["Sn", 0.0127, 0.0356, 0.6246], ["Sn", 0.8413, 0.6629, 0.3], ["O", 0.0645, 0.8586, 0.2998], ["O", 0.8162, 0.6375, 0.5955], ["O", 0.7301, 0.5008, 0.9427], ["O", 0.5547, 0.3602, 0.9542], ["O", 0.0067, 0.2952, 0.4577], ["O", 0.6386, 0.2825, 0.6862], ["O", 0.1296, 0.9377, 0.0565], ["Sn", 0.8036, 0.7992, 0.5801], ["O", 0.5147, 0.7366, 0.2009], ["Sn", 0.1123, 0.906, 0.8779], ["Si", 0.3662, 0.0152, 0.5983], ["Sn", 0.0251, 0.5363, 0.1205], ["Si", 0.4683, 0.6259, 0.1255], ["Sn", 0.0033, 0.8364, 0.1238], ["O", 0.7243, 0.0858, 0.5607], ["O", 0.8517, 0.772, 0.1741], ["O", 0.4512, 0.1229, 0.9166], ["O", 0.2409, 0.2053, 0.3994], ["O", 0.976, 0.1636, 0.011], ["Sn", 0.8622, 0.4267, 0.8731], ["Sn", 0.5661, 0.7259, 0.3808], ["O", 0.1619, 0.4749, 0.1813], ["O", 0.5801, 0.4088, 0.3404], ["Sn", 0.4372, 0.9047, 0.2061], ["O", 0.0865, 0.0297, 0.4634], ["O", 0.7873, 0.8195, 0.7436], ["O", 0.7481, 0.1553, 0.1325], ["O", 0.0971, 0.1697, 0.6958], ["O", 0.5198, 0.888, 0.3581], ["Sn", 0.2173, 0.9424, 0.3583], ["O", 0.9746, 0.4882, 0.5977], ["Sn", 0.8047, 0.2087, 0.4511], ["Sn", 0.1194, 0.1095, 0.0898], ["O", 0.3734, 0.0439, 0.2949], ["O", 0.6823, 0.0448, 0.8305], ["O", 0.3247, 0.3647, 0.2747], ["O", 0.307, 0.2829, 0.8561], ["Sn", 0.8755, 0.2728, 0.1389], ["Sn", 0.5585, 0.9943, 0.9583], ["O", 0.3298, 0.1547, 0.6221], ["O", 0.396, 0.9266, 0.0403], ["O", 0.572, 0.5391, 0.1002], ["O", 0.3344, 0.4149, 0.0512], ["Sn", 0.2968, 0.2959, 0.5303], ["O", 0.9212, 0.9815, 0.1796], ["O", 0.5764, 0.9927, 0.1389], ["O", 0.7235, 0.9232, 0.0051], ["O", 0.5995, 0.4811, 0.5676], ["O", 0.92, 0.572, 0.8041], ["Sn", 0.0312, 0.3341, 0.6219], ["O", 0.0641, 0.6882, 0.0694], ["Sn", 0.6188, 0.9968, 0.454], ["Sn", 0.3038, 0.1297, 0.8031], ["O", 0.8861, 0.7701, 0.4221], ["O", 0.4174, 0.6654, 0.005], ["O", 0.8957, 0.1966, 0.6181], ["Sn", 0.6359, 0.2794, 0.2475], ["O", 0.1535, 0.0827, 0.8937], ["O", 0.8268, 0.2539, 0.8552], ["O", 0.0133, 0.3524, 0.7998], ["O", 0.1918, 0.3818, 0.6166], ["O", 0.4293, 0.377, 0.4942], ["O", 0.6435, 0.1551, 0.3713], ["O", 0.7114, 0.3676, 0.1165], ["Si", 0.6884, 0.3908, 0.6174], ["Sn", 0.814, 0.9261, 0.8622], ["Sn", 0.0695, 0.1797, 0.3593], ["O", 0.806, 0.2974, 0.2959], ["O", 0.6521, 0.8268, 0.5108], ["O", 0.7642, 0.3555, 0.5104], ["O", 0.3369, 0.9804, 0.7327], ["O", 0.7475, 0.9444, 0.3312], ["O", 0.9042, 0.053, 0.7801], ["O", 0.523, 0.8609, 0.8606], ["O", 0.2277, 0.7873, 0.8721], ["O", 0.1529, 0.069, 0.2545], ["O", 0.6904, 0.6248, 0.3433], ["Sn", 0.9975, 0.1893, 0.8453], ["Si", 0.2972, 0.456, 0.1753], ["Si", 0.8806, 0.549, 0.6739], ["Sn", 0.9238, 0.9335, 0.3668], ["O", 0.9279, 0.5315, 0.2547], ["O", 0.4745, 0.5963, 0.4302], ["O", 0.2726, 0.1848, 0.0905], ["O", 0.4975, 0.0197, 0.5676], ["O", 0.7788, 0.4518, 0.7067], ["O", 0.0354, 0.24, 0.1997], ["Sn", 0.3812, 0.8033, 0.9248], ["Si", 0.6371, 0.4437, 0.0241], ["O", 0.956, 0.8718, 0.9436], ["O", 0.0805, 0.9124, 0.7146], ["Sn", 0.4126, 0.2809, 0.9925], ["O", 0.3688, 0.5708, 0.2021], ["Sn", 0.7479, 0.1603, 0.7224], ["Sn", 0.3413, 0.2008, 0.248], ["O", 0.9093, 0.1054, 0.3668], ["O", 0.2911, 0.9433, 0.5111], ["O", 0.2975, 0.8309, 0.265], ["O", 0.9413, 0.4076, 0.0361]]}, "structure_after_r2scan": {"lattice_angstrom": [[11.97, -0.275, 0.011], [-0.275, 11.717, -0.218], [0.011, -0.218, 11.496]], "sites_fractional": [["O", 0.8985, 0.9387, 0.5432], ["Si", 0.5008, 0.4768, 0.4739], ["Sn", 0.7519, 0.029, 0.1835], ["O", 0.4912, 0.2599, 0.1969], ["Sn", 0.029, 0.0201, 0.6242], ["Sn", 0.8452, 0.6318, 0.3099], ["O", 0.0648, 0.8594, 0.2893], ["O", 0.7873, 0.6285, 0.5824], ["O", 0.733, 0.5043, 0.9591], ["O", 0.5719, 0.349, 0.9738], ["O", 0.9944, 0.2785, 0.4674], ["O", 0.6151, 0.2654, 0.7197], ["O", 0.1467, 0.9213, 0.0494], ["Sn", 0.8, 0.7955, 0.5778], ["O", 0.5071, 0.737, 0.2055], ["Sn", 0.1283, 0.8798, 0.8696], ["Si", 0.3751, 0.0258, 0.5753], ["Sn", 0.019, 0.5644, 0.1109], ["Si", 0.4611, 0.6202, 0.132], ["Sn", 0.0085, 0.833, 0.1124], ["O", 0.7316, 0.0833, 0.5621], ["O", 0.9065, 0.6966, 0.1641], ["O", 0.4803, 0.1167, 0.9256], ["O", 0.2286, 0.2049, 0.4089], ["O", 0.0308, 0.1591, 0.9945], ["Sn", 0.8539, 0.431, 0.875], ["Sn", 0.568, 0.7286, 0.379], ["O", 0.1623, 0.5127, 0.1523], ["O", 0.5732, 0.4375, 0.3631], ["Sn", 0.4385, 0.9098, 0.2101], ["O", 0.079, 0.0282, 0.4504], ["O", 0.8006, 0.8113, 0.7461], ["O", 0.7886, 0.1794, 0.1222], ["O", 0.0795, 0.1753, 0.6901], ["O", 0.515, 0.8882, 0.3649], ["Sn", 0.2122, 0.9522, 0.3428], ["O", 0.942, 0.4833, 0.5798], ["Sn", 0.8171, 0.2139, 0.4652], ["Sn", 0.1644, 0.0918, 0.0533], ["O", 0.3646, 0.0513, 0.2914], ["O", 0.6865, 0.0307, 0.8243], ["O", 0.2656, 0.3579, 0.2585], ["O", 0.3391, 0.2677, 0.8509], ["Sn", 0.876, 0.3256, 0.1738], ["Sn", 0.5733, 0.9838, 0.9641], ["O", 0.3252, 0.1544, 0.6258], ["O", 0.4052, 0.9191, 0.0387], ["O", 0.5667, 0.5438, 0.1041], ["O", 0.3359, 0.4122, 0.0469], ["Sn", 0.2809, 0.2954, 0.5499], ["O", 0.9049, 0.949, 0.1807], ["O", 0.5817, 0.0009, 0.1454], ["O", 0.7365, 0.9399, 0.0144], ["O", 0.5558, 0.4571, 0.6024], ["O", 0.8977, 0.5724, 0.7905], ["Sn", 0.0189, 0.3478, 0.6268], ["O", 0.0768, 0.6992, 0.0283], ["Sn", 0.6267, 0.999, 0.448], ["Sn", 0.3518, 0.1093, 0.8063], ["O", 0.8866, 0.7617, 0.4192], ["O", 0.4033, 0.6522, 0.0118], ["O", 0.8686, 0.239, 0.6372], ["Sn", 0.6338, 0.3015, 0.29], ["O", 0.2098, 0.0441, 0.8808], ["O", 0.8231, 0.2542, 0.869], ["O", 0.006, 0.3666, 0.8047], ["O", 0.1784, 0.3959, 0.6199], ["O", 0.3923, 0.3867, 0.471], ["O", 0.6643, 0.1373, 0.3393], ["O", 0.7103, 0.3911, 0.153], ["Si", 0.6484, 0.3673, 0.6327], ["Sn", 0.8224, 0.9294, 0.8653], ["Sn", 0.0634, 0.1864, 0.3421], ["O", 0.8015, 0.3206, 0.3313], ["O", 0.6517, 0.8295, 0.5137], ["O", 0.6874, 0.3105, 0.5107], ["O", 0.3861, 0.9761, 0.7067], ["O", 0.7468, 0.9345, 0.3311], ["O", 0.9065, 0.0537, 0.772], ["O", 0.536, 0.8421, 0.8678], ["O", 0.2496, 0.7769, 0.8426], ["O", 0.1493, 0.0814, 0.2317], ["O", 0.6876, 0.6383, 0.3151], ["Sn", 0.9852, 0.2006, 0.8422], ["Si", 0.2812, 0.4588, 0.1667], ["Si", 0.849, 0.5409, 0.6613], ["Sn", 0.9241, 0.9299, 0.3619], ["O", 0.9313, 0.5003, 0.2549], ["O", 0.4807, 0.6128, 0.4642], ["O", 0.3071, 0.1756, 0.0875], ["O", 0.4941, 0.0639, 0.5231], ["O", 0.7536, 0.4394, 0.7005], ["O", 0.0267, 0.2769, 0.2089], ["Sn", 0.39, 0.7871, 0.9243], ["Si", 0.6423, 0.4481, 0.0452], ["O", 0.9661, 0.8779, 0.9359], ["O", 0.0874, 0.8947, 0.7053], ["Sn", 0.4242, 0.2812, 0.0012], ["O", 0.3719, 0.5577, 0.217], ["Sn", 0.7395, 0.1604, 0.7299], ["Sn", 0.3393, 0.2132, 0.2614], ["O", 0.9024, 0.1047, 0.3543], ["O", 0.2843, 0.9518, 0.5002], ["O", 0.2933, 0.8363, 0.2548], ["O", 0.9368, 0.4248, 0.0331]]}, "run_times": ["r²SCAN and HSE06 on the channel's crystal in our DFT code (4 atoms): 11 s on 16 vCPUs (Intel Xeon).", "melt, quench and vibrations of the glass with PET-MAD, 6 runs (105 atoms): 2,353 to 2,868 s each on 4 vCPUs (AMD EPYC).", "r²SCAN relaxation of the glass in our DFT code, 6 runs (105 atoms): 140 to 431 s each on 16 vCPUs (AMD EPYC, Intel Xeon).", "levels of the glass in our DFT code, once with HSE06 and twice with dielectric-dependent PBE0, 6 runs (105 atoms): 284 to 977 s each on 16 vCPUs (AMD EPYC, Intel Xeon).", "melt and quench of the insulator on the channel with PET-MAD, 10 runs (297 atoms): 939 to 1,932 s each on 16 vCPUs (AMD EPYC).", "r²SCAN relaxation of the stack in our DFT code, 10 runs (387 atoms): 397 to 1,516 s each on 16 vCPUs (Intel Xeon)."]}